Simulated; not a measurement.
{"formula": "MgMnV4O12", "space_group": "C2", "property": "refractive index and optical absorption", "method": {"name": "r²SCAN+U by independent particles, moved to HSE06's gap, without excitons, local fields, phonons or spin–orbit coupling", "program": "dft", "known_error": "We have no test on magnets, and in our tests on 54 other crystals with direct gaps over 1.2 eV, it missed the refractive index measured below the gap by 3% on average."}, "notes": ["In a magnet one shift for all transitions is crude, and those within an ion's own shell, which colour many such crystals, are missing.", "The onsets share the error of HSE06's gap. In our tests on 44 magnetic insulators of 3d metals, HSE06 missed the measured gap, mostly an edge of absorption, by 0.7 eV on average, and was usually too wide.", "Coordinates of k are in the reciprocal axes of the conventional cell.", "The remaining notes are on the crystal's structure and ground state.", "In our tests on oxides of divalent Mn or Ni, the gap in r²SCAN with a U was mostly too narrow, by up to 1.8 eV.", "r²SCAN+U can choose the wrong magnetic order, or give one to a crystal that really has none."], "caution": "The crystal's structure or ground state is in some doubt; see the notes after the results.", "structure": {"cell": {"a": 10.678, "b": 8.428, "c": 5.832, "beta": 112.27}, "sites": [["Mg", "2a", 0, -0.0043, 0], ["Mn", "2b", 0, 0.1985, 0.5], ["V", "4c", 0.203, 0.8515, 0.4601], ["V", "4c", 0.2067, 0.6549, 0.9693], ["O", "4c", 0.122, 0.1315, 0.8912], ["O", "4c", 0.1248, 0.0293, 0.4031], ["O", "4c", 0.1332, 0.3661, 0.4525], ["O", "4c", 0.1361, 0.7798, 0.1471], ["O", "4c", 0.143, 0.4827, 0.9453], ["O", "4c", 0.1536, 0.7406, 0.6678]], "relaxed_in": "r²SCAN+U (U = 1.7 eV on Mn and 1 eV on V)", "starting_structure": "a calculated one from the Materials Project"}, "values": {"refractive_index_at_long_wavelengths": 2.08, "electronic_permittivity": 4.32, "refractive_index_at_589_nm": 2.18, "refractive_index_at_589_nm_by_polarisation": {"at 3° from c": 2.04, "along b": 2.2, "nearly perpendicular to the bc plane": 2.28}, "birefringence_at_long_wavelengths": 0.2, "birefringence_at_589_nm": 0.241, "abbe_number": 13, "onset_of_direct_absorption_at_1_per_μm_eV": 3.04, "onset_above_band_gap_eV": 0.11, "onset_of_direct_absorption_at_10_per_μm_eV": 3.16, "direct_absorption_at_589_nm_per_μm": 0, "efficiency_of_an_ideal_solar_cell_0.5_μm_thick_by_direct_absorption_percent": 4.1}, "ground_state": {"method": "r²SCAN+U", "program": "dft", "energy_above_hull_meV_per_atom": 81, "magnetic_order": "ferromagnetic", "kind_of_order_is_decided_in_this_method": false}, "notes_on_the_results": {"notes": ["Every transition is moved up by 0.94 eV, which makes the least direct gap 3.00 eV, as in HSE06. The band gap in HSE06 is 2.93 eV, and without phonons nothing is absorbed between the two.", "The transition across r²SCAN+U's least direct gap, at a point near k = (0.11, 0.01, −0.23), is weak: its Kane energy 2|p|²/m is 0.04 eV, as a mean over polarisations. The first transition at that point whose mean Kane energy is 1 eV or more lies 2.33 eV higher.", "The polarisations' onsets lie close together: their spread, from where one reaches 1 per μm to where all do, is 0.06 eV.", "Up to 10 eV, the mean ε₂, smoothed by 0.1 eV, has peaks of 1.5 at 3.8 eV, 5.4 at 5.4 eV and 4.7 at 8.6 eV.", "Sunlight (AM1.5G) offers 2.3 mA/cm² above the band gap of 2.93 eV, of which a film 500 nm thick on a mirror, with no reflection at its front, absorbs 1.7 by direct transitions. With only the radiative loss of a perfect absorber with that gap, a film's efficiency would be 4.1%.", "The remaining notes are on the crystal's structure and ground state.", "Another structure of this formula, one from the Materials Project in space group C2 too but with its atoms arranged differently, lies 81 meV per atom below the crystal.", "The magnetic order is undecided, since the lowest states are too close to rank with confidence."]}, "run_times": {"this_property": ["HSE06 single point with band energies (18 atoms, 36 k-points, bands at 6 k-points, spin-polarised): 49 s on 16 vCPUs (AMD EPYC).", "r²SCAN+U single point with independent-particle optics (18 atoms, 192 k-points, 96-point k-mesh for the optics, 155 bands, k·p interpolation between the k-points, spin-polarised): 1.8 min on 16 vCPUs (AMD EPYC).", "r²SCAN+U single point with independent-particle optics (18 atoms, 192 k-points, 1 k-point for the optics, 51 empty bands, spin-polarised): 64 s on 16 vCPUs (AMD EPYC).", "Together these used 59 vCPU-minutes."]}}